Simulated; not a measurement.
{"formula": "Sc3Sn2", "space_group": "P4/mbm", "property": "relaxed structure and formation energy", "method": {"name": "r²SCAN", "program": "dft", "known_error": "On alloys and other crystals with few anions or none in our tests, it missed measured formation enthalpies by 0.05 eV per atom and volumes by 1.5% on average. Its competing phases and elements may have used any of our builds. Put on one zero, their energies agreed within 0.13 meV per atom in nine of ten, but about one magnetic run in fifty ended in another state."}, "notes": ["A learned potential took the relaxation's first steps, and DFT finished it. No distortion of lower symmetry was looked for, except any that an order of spins or orbitals brings, so the crystal may be unstable against one.", "The values with spin–orbit coupling rest on a further run, with no atom moved. All the others leave it out.", "The hull is built from a list of measured and predicted phases of these elements, in the same method. Most of those were relaxed by a learned potential and then loosely by DFT, which in a few left the potential's cell as it was.", "In our tests the cohesive energies of 22 transition metals missed by 0.4 eV per atom on average, and a compound carries its elements' errors in proportion.", "The states at the Fermi level are averaged over about 0.1 eV.", "A label such as Sc1 counts that element's sites, in the structure's order.", "The formation energy is relative to hcp Sc (ferromagnetic in r²SCAN, unlike the real metal; the moments lower that metal by about 40 meV per Sc atom) and grey Sn.", "Our list of phases has no other structure of this formula, so none was compared.", "r²SCAN puts grey tin, the reference for Sn, about 0.1 eV per atom too far below white tin, the metal (against the real difference in Mehl et al., arXiv:2010.07168). So a metal's formation energy can be about 0.1 eV too high for each Sn atom, as our fit to measured intermetallics also finds, with a wide scatter. That changes its energy above the hull only where elemental Sn is a competing phase."], "values": {"formation_energy_eV_per_atom": -0.634, "energy_above_hull_meV_per_atom": 111, "cohesive_energy_eV_per_atom": 4.36, "band_gap_eV": 0.0, "states_at_fermi_level_per_eV_per_atom": 0.96, "unenhanced_sommerfeld_coefficient_mJ_per_K2_per_mol_of_atoms": 2.27, "density_g_per_cm3": 5.19, "volume_Å3_per_atom": 23.84, "magnetic_order": "none", "formation_energy_with_spin_orbit_eV_per_atom": -0.636, "band_gap_with_spin_orbit_eV": 0.0, "states_at_fermi_level_with_spin_orbit_per_eV_per_atom": 0.95, "dimensions_of_bonding": 3, "is_polar": false, "nearest_neighbours_Å": {"Sn–Sn": 2.93, "Sc–Sn": 2.94}, "neighbours": {"Sc1": "4 Sn at 2.94 Å and 8 Sc at 3.50 Å [distorted cuboctahedron]", "Sc2": "6 Sn (2 at 2.95 and 4 at 3.11 Å) and 5 Sc (4 at 3.50 and 1 at 3.59 Å)", "Sn": "1 Sn at 2.93 Å and 8 Sc (2 at 2.94, 2 at 2.95 and 4 at 3.11 Å)"}, "lowest_mixture_of_other_formulas": [{"formula": "Sc5Sn3", "space_group": "P6_3/mcm", "share_of_atoms": 0.686, "formation_energy_eV_per_atom": -0.753, "structure_is_from": "the Materials Project"}, {"formula": "Sc6Sn5", "space_group": "Ibam", "share_of_atoms": 0.314, "formation_energy_eV_per_atom": -0.729, "structure_is_from": "the Materials Project"}], "energy_above_that_mixture_meV_per_atom": 111}, "structure": {"cell": {"a": 7.583, "c": 4.146}, "sites": [["Sc", "2a", 0, 0, 0], ["Sc", "4h", 0.1675, 0.6675, 0.5], ["Sn", "4g", 0.3632, 0.8632, 0]], "relaxed_in": "r²SCAN", "before_relaxation": {"source": "a calculated one from the Alexandria database", "space_group": "P4/mbm", "cell": {"a": 7.669, "c": 4.052}, "sites": [["Sc", "2a", 0, 0, 0], ["Sc", "4h", 0.1663, 0.6663, 0.5], ["Sn", "4g", 0.3625, 0.8625, 0]]}}, "notes_on_the_results": {"notes": ["No lower state came from starting with parallel or opposed spins."]}, "run_times": {"relaxation_and_ground_state": ["The learned potential PET-MAD, first guess at the structure, which DFT may not use (10 atoms): 15 s on 4 vCPUs (AMD EPYC).", "r²SCAN single point, 9 runs (10 atoms): from 15 s (160 k-points, light settings) to 38 s (160 k-points, spin-polarised, light settings) on 4 vCPUs (Intel Xeon), summing to 3.5 min.", "r²SCAN single point, 7 runs (spin-polarised, light settings): from 12 s (20 atoms, 96 k-points) to 41 s (10 atoms, 160 k-points) on 16 vCPUs, summing to 2.4 min.", "r²SCAN relaxation (10 atoms, 160 k-points, 7 steps): 7 s on 16 vCPUs (AMD EPYC).", "r²SCAN single point with band energies (10 atoms, 180 k-points, bands at 109 k-points): 16 s on 16 vCPUs (Intel Xeon).", "r²SCAN single point with density of states (10 atoms, 108 k-points, 864-point k-mesh for the density of states): 26 s on 4 vCPUs (Intel Xeon).", "r²SCAN+SOC single point with density of states (10 atoms, 108 k-points, 864-point k-mesh for the density of states): 16 s on 16 vCPUs (AMD EPYC).", "Together these used 66 vCPU-minutes."]}}